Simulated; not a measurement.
{"formula": "Sr3Ge5", "space_group": "Cmcm", "property": "optical response and colour of a metal", "method": {"name": "r²SCAN", "program": "dft", "known_error": "In our tests on 21 metals, its reflectance near 633 nm missed the measured one by 4 percentage points in the median, but by 19 to 28 in copper, TiN and AuAl₂, and in an earlier test by 38 in VN."}, "notes": ["The spectrum is that of independent particles, without local fields or spin–orbit coupling. The free electrons' damping isn't calculated, but taken as 0.1 eV. The transitions between bands are smeared by 0.1 eV, and their lifetimes, which would smooth peaks and dips, are left out.", "A reflectance is a flat surface's at normal incidence, and the colour is that of its mirror reflection in daylight. They and ε are means over polarisations. The film is free-standing and has that mean ε, and the sunlight is AM1.5G. The sphere is far smaller than the wavelength, and a value for a range is a mean over photon energy.", "The lowest plasmon is taken as the first energy at which ε₁ rises through zero with an ε₂ under 2, or under 5 if that zero is sharp. The strongest peak of energy loss can lie far higher. Over 8 eV ε₁ often grazes zero, so the plasmon can be many eV wide, and another zero could have counted. Its energy hasn't been tested against measurement."], "values": {"unscreened_plasma_energy_of_free_electrons_eV": 2.61, "least_unscreened_plasma_energy_over_polarisations_eV": 2.28, "polarisation_of_plasmon_and_onset": "along c", "lowest_plasmon_eV": 13.0, "interband_onset_eV": null, "reflectance_percent": {"450 nm": 48, "550 nm": 44, "633 nm": 40, "650 nm": 40}, "permittivity_at_633_nm": {"ε1": 9.1, "ε2": 12}, "interband_ε2": {"0.5 eV": 23, "0.75 eV": 31, "1 eV": 15, "1.25 eV": 12, "1.5 eV": 15, "2 eV": 12, "3 eV": 15, "5 eV": 7.3}, "colour_CIELAB": {"L*": 72, "a*": -1, "b*": -5, "C*": 5}, "sunlight_absorbed_by_an_opaque_piece_percent": 54, "daylight_through_a_10_nm_film_percent": 29, "width_of_hyperbolic_range_eV": 0.0, "absorption_of_a_small_sphere_in_water_um2_per_um3": {"400 to 700 nm": 12, "700 to 1350 nm": 6.7}, "mean_interband_ε2_from_800_to_2500_nm": 19}, "structure": {"cell": {"a": 9.997, "b": 8.202, "c": 10.049}, "sites": [["Sr", "4c", 0, 0.1578, 0.25], ["Sr", "8e", 0.2932, 0, 0], ["Ge", "4c", 0, 0.5672, 0.25], ["Ge", "8f", 0, 0.1954, 0.5648], ["Ge", "8g", 0.1856, 0.7893, 0.25]], "relaxed_in": "r²SCAN", "starting_structure": "a guess, made by putting other elements into another crystal's structure, and relaxing or resizing it with learned potentials"}, "ground_state": {"method": "r²SCAN", "program": "dft", "energy_above_hull_meV_per_atom": 35, "magnetic_order": "none"}, "notes_on_the_results": {"notes": ["The free electrons' plasma energy is 2.61 eV (2.3 along a, 2.7 along b and 2.8 along c). The plasmon is given for light polarised along c, where the crystal conducts best. That polarisation's ε₁ first rises through zero at 0.54 eV, but with an ε₂ of 25 that is too damped to count as a plasmon. The lowest zero that is sharp, or has little loss, is the plasmon at 13.00 eV.", "Up to 8 eV, the mean ε₂ of the transitions between bands has a local peak of 17 at 2.7 eV. For light polarised along c, the ε₂ of the transitions between bands is already over 1 at 0.3 eV, the lowest energy that is looked at, so no onset is given. A clear window, in which it stays under 1 just above the plasmon, is looked for only where the plasmon lies under 5 eV.", "At 633 nm, depending on the polarisation, it reflects 39% along a, 39% along b and 42% along c, a contrast of 2 points by the unrounded values.", "Between 0.5 and 5 eV, a small sphere of it in water absorbs with its most prominent peak at 1.15 eV, where its cross-section for each volume is 7.4 μm² per μm³ and ε is 0.10 + 10i for the polarisation that absorbs most. By 5 eV that cross-section has risen further, to 72. The sphere's plasmon needs ε₁ near −3.5 and a small ε₂.", "From 0.76 eV to 1.14 eV, ε₁ is negative for one polarisation and positive for another, and that is the widest of several such stretches. But to count as hyperbolic it has to be larger in size than ε₂ in both, and no such range is 0.05 eV wide. Within that stretch it comes nearest at 1.00 eV, where ε is −9.5 + 16i along a, 6.6 + 11i along b and 1.2 + 21i along c.", "The remaining notes are on the crystal's structure and ground state.", "Another structure of this formula, one built by analogy with a form of Yb₃Ge₅, in space group P-62m, lies 17 meV per atom below the crystal."]}, "run_times": {"this_property": ["r²SCAN single point with independent-particle optics (16 atoms, 144 k-points, 72-point k-mesh for the optics, 245 bands, k·p interpolation between the k-points): 3.1 min on 4 vCPUs (AMD EPYC)."]}}